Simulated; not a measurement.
{"formula": "SnGeO4", "space_group": "Cmmm", "property": "electronic permittivity and Born charges", "method": {"name": "HSE06 perturbation theory, with the ions held, on the structure from r²SCAN", "program": "dft", "known_error": "In our tests of HSE06 on 19 crystals without moments, the electronic permittivity was typically 2% from the measured one, and at worst 35% too low."}, "notes": ["The indices and the reflectance, at normal incidence, hold well below the gap and above the vibrations, and the polarisability is by Clausius and Mossotti's relation. A single permittivity is a mean over directions, and the single index and the reflectance follow from the mean electronic permittivity. The principal indices are listed lowest first, and the birefringence is their spread.", "Tensors have x along a and y in the plane of a and b, and a Born tensor is that of the atom at its site's listed position, with a row for each direction of the field. An element's sites are numbered in the structure's order.", "The structure's stability wasn't tested in HSE06.", "The values leave out spin–orbit coupling.", "The remaining notes are on the crystal's structure and ground state.", "The gap of an oxide of Zn, Cd, In or tetravalent Sn in r²SCAN is often half the real one."], "values": {"electronic_permittivity": 3.94, "refractive_index": 1.99, "principal_refractive_indices": [1.954, 1.959, 2.043], "birefringence": 0.089, "reflectance_below_the_gap": 0.109, "electronic_polarisability_Å3_per_formula_unit": 7.57, "electronic_permittivity_tensor": [[3.82, 0, 0], [0, 3.84, 0], [0, 0, 4.18]], "born_charges_e": [{"site": "Sn", "mean": 4.3, "tensor": [[3.9, 0, 0], [0, 4.61, 0], [0, 0, 4.39]]}, {"site": "Ge", "mean": 4.33, "tensor": [[4.73, 0, 0], [0, 3.56, 0], [0, 0, 4.71]]}, {"site": "O1", "mean": -2.15, "tensor": [[-2.93, 0, 0], [0, -1.36, 0], [0, 0, -2.16]]}, {"site": "O2", "mean": -2.16, "tensor": [[-1.38, 0, 0], [0, -2.73, 0], [0, 0, -2.38]]}]}, "structure": {"cell": {"a": 6.428, "b": 6.545, "c": 3.043}, "sites": [["Sn", "2a", 0, 0, 0], ["Ge", "2c", 0.5, 0, 0.5], ["O", "4h", 0.2084, 0, 0.5], ["O", "4i", 0, 0.3166, 0]], "relaxed_in": "r²SCAN", "starting_structure": "a calculated one from the Open Quantum Materials Database"}, "ground_state": {"method": "r²SCAN", "program": "dft", "energy_above_hull_meV_per_atom": 51, "magnetic_order": "none"}, "run_times": {"this_property": ["HSE06 single point (6 atoms, 64 k-points): 4 s on 16 vCPUs (AMD EPYC).", "HSE06 DFPT permittivity and Born charges with their ground state, 2 runs (6 atoms): 1.7 min (64 k-points) and 6.9 min (250 k-points) on 16 vCPUs (AMD EPYC).", "Together these used 2.3 vCPU-hours."]}}